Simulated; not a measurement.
{"formula": "Be2Am2GeO7", "space_group": "P-42_1m", "property": "electric field gradients and quadrupole couplings", "method": {"name": "r²SCAN", "program": "dft", "known_error": "In our tests on 74 crystals, none a known magnet or with a U, 83 quadrupole couplings lay typically 10% from the measured ones, but small ones can be far off, and in four salts with nearly degenerate d orbitals Fe's Mössbauer splittings were mostly 1.6 to 3 times too large."}, "notes": ["The gradients are for atoms at rest. Vzz is the tensor's principal value of largest size. A coupling is the size of eQVzz/h, for the isotope's tabulated quadrupole moment Q (Stone, IAEA, INDC(NDS)-0833, 2021). A site's number counts its element's sites in the structure's order.", "Spin–orbit coupling is left out, which can move the gradients at and beside Am. In our tests it moved some heavy elements' by next to nothing, and Bi's in Bi₂Se₃ by over half.", "The gradients are those of the magnetic state, whose order, uneven filling of the orbitals or slight distortion can give a site a gradient or an asymmetry that the structure's symmetry forbids. Where it makes a site's atoms differ, the largest is given. An NQR line leaves out the hyperfine field of that order, which would split it.", "The remaining notes are on the crystal's structure and ground state.", "Nearly all the compounds of Am from which the hull is built are copies of like elements' compounds, so a missing competing phase is likelier than usual.", "A partly filled 5f shell has several states in r²SCAN, and a calculation can end in one that is up to 0.1 eV per atom above the lowest, with another gap and another ranking of the magnetic orders. In our tests against measurement, r²SCAN bound trivalent americium too weakly, by about 0.8 eV for each Am atom, and tetravalent by 0.4. So it can make americium divalent where it really isn't.", "The ground state's moments on americium are the spins alone, without the orbital moments that spin–orbit coupling brings. In trivalent americium, the usual kind, the orbital moment cancels the spin, so americium may really have no moment.", "r²SCAN puts the filled 5f levels of americium too high and the empty ones too low, so the real gap may be much wider than r²SCAN's, as it was by 1.5 to 2 eV in our tests of three dioxides.", "The ground state's two gaps alone don't show whether spin–orbit coupling has inverted the bands.", "With spin–orbit coupling a gap in r²SCAN is usually too narrow, unless the bands are inverted, so it needn't be nearer the real one than the gap without.", "r²SCAN can choose the wrong magnetic order, or give one to a crystal that really has none."], "caution": "The crystal's structure or ground state is in some doubt; see the notes after the results.", "structure": {"cell": {"a": 7.563, "c": 4.895}, "sites": [["Be", "4e", 0.1341, 0.6341, 0.0408], ["Am", "4e", 0.3405, 0.8405, 0.4999], ["Ge", "2a", 0, 0, 0], ["O", "2c", 0, 0.5, 0.1731], ["O", "4e", 0.142, 0.642, 0.7181], ["O", "8f", 0.077, 0.826, 0.2032]], "relaxed_in": "r²SCAN", "starting_structure": "a guess, made by putting other elements into another crystal's structure, with its cell estimated from like compounds, by learned potentials and a fit to DFT's volumes"}, "values": {"sites": {"Be": {"Vzz_1e21_V_per_m2": -0.44, "asymmetry": 0.55, "isotope": "9Be", "quadrupole_coupling_size_MHz": 0.558, "highest_NQR_line_MHz": 0.293}, "Am": {"Vzz_1e21_V_per_m2": null}, "Ge": {"Vzz_1e21_V_per_m2": 1.98, "asymmetry": 0.0, "isotope": "73Ge", "quadrupole_coupling_size_MHz": 9.37, "highest_NQR_line_MHz": 1.56}, "O1": {"Vzz_1e21_V_per_m2": 0.84, "asymmetry": 0.1, "Vzz_axis": "along c", "isotope": "17O", "quadrupole_coupling_size_MHz": 0.521, "highest_NQR_line_MHz": 0.156}, "O2": {"Vzz_1e21_V_per_m2": 1.18, "asymmetry": 0.02, "Vzz_axis": "at 42° to its shortest bond (to Be)", "isotope": "17O", "quadrupole_coupling_size_MHz": 0.728, "highest_NQR_line_MHz": 0.218}, "O3": {"Vzz_1e21_V_per_m2": 7.88, "asymmetry": 0.2, "Vzz_axis": "towards a neighbouring Ge", "isotope": "17O", "quadrupole_coupling_size_MHz": 4.88, "highest_NQR_line_MHz": 1.45}}}, "ground_state": {"method": "r²SCAN", "program": "dft", "energy_above_hull_meV_per_atom": 0, "magnetic_order": "ferromagnetic", "kind_of_order_is_decided_in_this_method": false}, "notes_on_the_results": {"notes": ["In 10²¹ V/m², Vzz comes out as −33.7 (asymmetry 0.48) at Am. That isn't given as a value, since the f shell may be partly filled, and this calculation can't be relied on for which of its orbitals are filled.", "By Löwdin's projections, O1's p orbital along the axis of Vzz holds 1.65 electrons, and the two across it 1.66 each on average; O2's p orbital along the axis of Vzz holds 1.64 electrons, and the two across it 1.67 each on average; O3's p orbital along the axis of Vzz holds 1.54 electrons, and the two across it 1.73 each on average. These counts move charge from anions to cations, so they compare only between sites with like neighbours, and to about 0.03 electron. In our tests an imbalance of under 0.2 electron followed the gradient poorly.", "The remaining notes are on the crystal's structure and ground state.", "One compound that might be among its lowest competing phases, Am₂Ge₂O₇ (structure by analogy, space group P-1, with 132 atoms in its primitive cell), went uncalculated, so the energy above the hull may be too low.", "The magnetic order is undecided, since the lowest states are too close to rank with confidence.", "The gap depends on the order: in r²SCAN and on the same k-points, another state, with a net moment of 6.0 μB per formula unit, has a gap that is 0.09 eV wider."]}, "run_times": {"this_property": ["r²SCAN single point with electric field gradients (24 atoms, 128 k-points, spin-polarised): 1.9 min on 16 vCPUs (Intel Xeon).", "r²SCAN single point (24 atoms, 128 k-points, spin-polarised): 89 s on 16 vCPUs (Intel Xeon).", "Together these used 53 vCPU-minutes."]}}